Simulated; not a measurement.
{"formula": "MgIn2GeN4", "space_group": "I-42m", "property": "dielectric response", "method": {"name": "r²SCAN perturbation theory, at 0 K", "program": "dft", "known_error": "In our tests against measurements, in r²SCAN, electronic permittivities of main-group and closed-shell compounds were typically 4% too high (65 crystals), and static ones under 20 were 4% off (85, mostly measured at room temperature)."}, "notes": ["In our tests on crystals that have gaps under 1.5 eV and no Pb or Bi, the electronic permittivity was up to 40% off.", "The indices and the reflectance, at normal incidence, hold well below the gap and above the vibrations, and the polarisability is by Clausius and Mossotti's relation. A single permittivity is a mean over directions, and the single index and the reflectance follow from the mean electronic permittivity. The principal indices are listed lowest first, and the birefringence is their spread.", "Tensors have x along a and y in the plane of a and b, and a Born tensor is that of the atom at its site's listed position, with a row for each direction of the field.", "The listed frequencies are harmonic, at Γ and transverse, with each degenerate set given once. Stability away from Γ wasn't calculated.", "The static permittivity is for a cell that keeps its shape, so it leaves out any part from a piezoelectric strain.", "The remaining notes are on the crystal's structure and ground state.", "The gap in r²SCAN is typically 20 to 30% too narrow, by our tests."], "caution": "Some of these results are doubtful; see the notes after them.", "values": {"static_permittivity": 10.7, "electronic_permittivity": 6.08, "ionic_permittivity": 4.63, "refractive_index": 2.47, "principal_refractive_indices": [2.455, 2.455, 2.485], "birefringence": 0.03, "reflectance_below_the_gap": 0.179, "electronic_polarisability_Å3_per_formula_unit": 16.3, "static_permittivity_tensor": [[10.6, 0, 0], [0, 10.6, 0], [0, 0, 11.0]], "electronic_permittivity_tensor": [[6.03, 0, 0], [0, 6.03, 0], [0, 0, 6.18]], "born_charges_e": [{"site": "Mg", "mean": 1.98, "tensor": [[2.08, 0, 0], [0, 2.08, 0], [0, 0, 1.78]]}, {"site": "In", "mean": 2.85, "tensor": [[2.87, 0.23, 0], [-0.23, 2.87, 0], [0, 0, 2.82]]}, {"site": "Ge", "mean": 3.13, "tensor": [[2.89, 0, 0], [0, 2.89, 0], [0, 0, 3.6]]}, {"site": "N", "mean": -2.7, "tensor": [[-2.67, -0.03, 0.36], [-0.03, -2.67, 0.36], [0.4, 0.4, -2.75]]}], "infrared_active_frequencies_cm-1": [178, 180, 262, 315, 327, 475, 476, 524, 637, 646], "permittivity_that_each_adds": [0.27, 0.03, 0.01, 0.07, 0.11, 0.45, 1.19, 1.91, 0.32, 0.27], "other_optical_frequencies_cm-1": [143, 515, 566, 617, 695], "highest_polar_longitudinal_frequency_cm-1": 722}, "structure": {"cell": {"a": 4.838, "c": 9.295}, "sites": [["Mg", "2a", 0, 0, 0], ["In", "4d", 0, 0.5, 0.25], ["Ge", "2b", 0, 0, 0.5], ["N", "8i", 0.2295, 0.2295, 0.3891]], "relaxed_in": "r²SCAN", "starting_structure": "a calculated one from the Alexandria database"}, "ground_state": {"method": "r²SCAN", "program": "dft", "energy_above_hull_meV_per_atom": 40, "magnetic_order": "none"}, "notes_on_the_results": {"notes": ["The k-mesh may be coarse for the vibrations. It wasn't refined further, since a small error in their forces would change the static permittivity by under 4%.", "The least direct gap is only 1.24 eV in r²SCAN, whose gaps are usually too narrow, so the electronic permittivity and the figures that grow with it may be too large. In our tests r²SCAN's ε∞ was 7% above measurement in GaAs, but 29% in Cu₂O, whose band edge has d states.", "Of the 4.63 that the ions add to the mean permittivity, 1.91 comes from the vibration at 524 cm⁻¹ (kinetic energy 89% N), 1.19 from that at 476 cm⁻¹ (79% N and 14% Mg) and 0.45 from that at 475 cm⁻¹ (81% N and 14% Mg). The lowest vibration that adds 0.1 or more is at 178 cm⁻¹ (40% Ge, 35% In, 13% Mg and 13% N), and adds 0.27. The polar vibrations' mean frequency, weighted by what each adds and taken over inverse squares, is 414 cm⁻¹.", "The lowest optical vibration's kinetic energy is 97% In, and the highest one's 100% N."]}, "run_times": {"this_property": ["r²SCAN DFPT Γ-point phonons, permittivity and Born charges with their ground state (8 atoms, 200 k-points, further k-points of its own for the field's response): 60 s on 16 vCPUs (AMD EPYC)."]}}